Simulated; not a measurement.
{"conductor": "WC (WC type)", "boundary": "(11-20) twin boundary", "disorientation_deg": 60, "series": ["The resistance of grain boundaries in WC (WC type): twins by 180° on planes through [1-100]", "The resistance of grain boundaries in WC (WC type): twins by 180° about the boundary's normal", "The resistance of the (11-20) twin boundary in WC type conductors"], "method": "Landauer transmission at zero bias between two semi-infinite perfect crystals, from plane-wave PAW DFT in our DFT code, in r²SCAN, PBEsol, LAK (the meta-GGA of Lebeda, Aschebrock and Kümmel) and PBEsol+SOC (with spin–orbit coupling), all on one structure. The junction's potential comes from a slab of 96 atoms, with about 25 Å or more of each crystal, k-points that span 57 Å or more, Fermi–Dirac occupations at 300 K and no search for lower electronic states. Each crystal's potential comes from a bulk run of its own. The plane waves fade out smoothly around 390 eV in r²SCAN, 390 eV in PBEsol, 570 eV in LAK and 390 eV in PBEsol+SOC. The conductance per area, G, is averaged over the electrons' energies at 300 K, with the atoms at rest, and is summed over 1,096 inequivalent k-points in r²SCAN, which the program refined. With G₁ and G₂ the perfect crystals' ballistic conductances, the specific resistance is 1/G − (1/G₁ + 1/G₂)/2, a formula that takes the arriving electrons' directions to be randomised. 1 fΩ m² is 10⁻¹⁵ Ω m². In r²SCAN, PBEsol, LAK and PBEsol+SOC we left out the program's second self-consistent run, at 300 K and on refined k-points.", "structure_found_by": "The clean boundary is flat, ordered and at 0 K. 2,331 trials on interatomic potentials, ranked by the learned potential PET-MAD, proposed its forms, at the crystal's own composition. r²SCAN relaxed the best in a periodic bicrystal, whose boundaries are about 13 Å apart, and this is the lowest that ended soundly, or the simplest that ties with it. It was then set between two perfect crystals at r²SCAN's lattice, which were held at the offset of that bicrystal's grains, and r²SCAN relaxed the 20 Å between them again, in a slab with about 7 Å or more of each.", "tests": "On 15 ordered grain boundaries in 11 conductors, 25 Å of each crystal in the slab changed the resistance by at most 0.5%. Relaxing a region about 10 Å thicker around each of those boundaries changed its resistance by at most 2%. As a second code, SIESTA with TBtrans repeated 200 of our smaller ordered boundaries in PBEsol, on the same structures and by the same formula. Of those, 95 had a guest, and 183 were drawn at random. It gave no result on 2 more. Our DFT code's whole resistance differed from SIESTA's by a median 1.3%, and by at most 20%.", "lab_check": "We found no usable measurement of the resistance of a boundary or fault in such a compound. On elemental metals' clean boundaries this method missed its lab check, as in earlier studies, since real polycrystals resisted up to several times as much.", "results": {"r²SCAN": {"specific_resistance_fOhm_m2": 12.9, "conductance_per_fOhm_m2": 0.06015, "perfect_crystal's_ballistic_conductance_per_fOhm_m2": 0.269, "percent_of_channels_reflected": 77.7, "program's_estimate_of_the_k_sum's_error_in_the_conductance_percent": 0.8}, "PBEsol": {"specific_resistance_fOhm_m2": 12.8, "conductance_per_fOhm_m2": 0.06208, "perfect_crystal's_ballistic_conductance_per_fOhm_m2": 0.3, "percent_of_channels_reflected": 79.3, "program's_estimate_of_the_k_sum's_error_in_the_conductance_percent": 0.8}, "LAK": {"specific_resistance_fOhm_m2": 12.4, "conductance_per_fOhm_m2": 0.05778, "perfect_crystal's_ballistic_conductance_per_fOhm_m2": 0.203, "percent_of_channels_reflected": 71.5, "program's_estimate_of_the_k_sum's_error_in_the_conductance_percent": 0.8}, "PBEsol+SOC": {"specific_resistance_fOhm_m2": 17.3, "conductance_per_fOhm_m2": 0.04767, "perfect_crystal's_ballistic_conductance_per_fOhm_m2": 0.272, "percent_of_channels_reflected": 82.5, "program's_estimate_of_the_k_sum's_error_in_the_conductance_percent": 0.9}}, "range_across_methods_as_percent_of_their_mean": 35.6, "resistivity_that_one_such_boundary_across_a_line_every_10_nm_would_add_uOhm_cm": {"r²SCAN": 129, "PBEsol": 128, "LAK": 124, "PBEsol+SOC": 173}, "copper_calculated_likewise": {"boundary": "Σ5 (210)[001] symmetric tilt boundary", "specific_resistance_fOhm_m2": {"r²SCAN": 0.142, "PBEsol": 0.14, "LAK": 0.146}, "this_boundary's_over_that": {"r²SCAN": 91, "PBEsol": 91, "LAK": 85}}, "the_boundary": {"about": "In r²SCAN, for the clean boundary in the periodic bicrystal. A bond joins unlike atoms within 2.75 Å. An atom is disturbed if its neighbours lie, as a root mean square, over a tenth of the shortest bond from their places in either grain.", "lattice_constants_A": [2.913, 2.913, 2.836], "energy_J_m2": 2.794, "excess_volume_A3_per_A2": 0.08, "repeat's_area_A2": 14.3, "the_boundary's_plane_is": "no mirror or glide plane", "disturbed_atoms_per_nm2": 55.9, "net_bonds_missing_per_nm2": 14.0, "shortest_distances_A": {"bicrystal": {"C–C": 2.44, "C–W": 2.09, "W–W": 2.84}, "bulk": {"C–C": 2.84, "C–W": 2.2, "W–W": 2.84}}}, "its_electrons": {"method": "r²SCAN", "percent_reflected_at_0.15_eV_below_the_Fermi_level_at_it_and_0.15_eV_above": [78, 78, 73], "least_and_most_Bader_charge_e": {"between_the_crystals": {"C": [-1.5, -1.35], "W": [1.25, 1.58]}, "in_the_lower_crystal": {"C": -1.49, "W": 1.49}}}, "structure": {"repeat_in_the_plane_A": [[5.0449, 0.0, 0.0], [0.0, 2.8357, 0.0]], "lower_crystal": {"fills_the_heights_below_A": 2.951, "vectors_A": [[0.0, -2.8357, 0.0], [5.0449, 0.0, 0.0], [-2.5224, 0.0, 1.4563]], "atoms_A": [["W", 3.663, 2.127, 5.135], ["C", 2.822, 0.709, 6.591]]}, "atoms_between_A": [["C", 2.824, 0.709, 3.679], ["W", 1.143, 2.127, 3.678], ["C", 0.302, 0.709, 5.134], ["W", 3.666, 2.127, 5.135], ["C", 2.822, 0.709, 6.589], ["W", 1.142, 2.127, 6.591], ["C", 0.299, 0.709, 8.044], ["W", 3.662, 2.127, 8.047], ["C", 2.815, 0.709, 9.488], ["W", 1.135, 2.127, 9.496], ["C", 0.298, 0.709, 10.968], ["W", 3.641, 2.127, 10.968], ["C", 2.734, 0.709, 12.212], ["W", 1.133, 2.127, 12.416], ["W", 3.912, 0.709, 13.95], ["C", 2.311, 2.127, 14.153], ["W", 1.404, 0.709, 15.398], ["C", 4.747, 2.127, 15.398], ["W", 3.909, 0.709, 16.87], ["C", 2.23, 2.127, 16.878], ["W", 1.383, 0.709, 18.319], ["C", 4.746, 2.127, 18.321], ["C", 2.222, 2.127, 19.777], ["W", 3.903, 0.709, 19.775], ["C", 4.743, 2.127, 21.232], ["W", 1.379, 0.709, 21.231], ["C", 2.221, 2.127, 22.687], ["W", 3.902, 0.709, 22.688]], "upper_crystal": {"fills_the_heights_above_A": 23.415, "vectors_A": [[0.0, 2.8357, 0.0], [-5.0449, 0.0, 0.0], [2.5224, 0.0, 1.4563]], "atoms_A": [["W", 1.382, 0.709, 18.318], ["C", 2.223, 2.127, 19.774]]}}, "run_times": ["r²SCAN relaxation between two leads, in our DFT code (48 atoms): 47 s on 16 vCPUs (AMD EPYC 9755).", "r²SCAN transmission in our DFT code (96 atoms): 962 s on 16 vCPUs (AMD EPYC 9755).", "PBEsol transmission in our DFT code (96 atoms): 1,042 s on 16 vCPUs (Intel Xeon Platinum 8488C).", "LAK transmission in our DFT code (96 atoms): 1,043 s on 16 vCPUs (AMD EPYC 9755).", "PBEsol+SOC transmission in our DFT code (96 atoms): 3,827 s on 32 vCPUs (AMD EPYC 9755)."]}